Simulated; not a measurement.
{"formula": "CeIrAl4Si2", "space_group": "P4/mmm", "property": "plasma frequency and Fermi velocity", "method": {"name": "r²SCAN", "program": "The DFT code and BoltzTraP2 26.3.1", "known_error": "In our tests on 28 metals, its plasma frequencies missed the measured ones by 13% in the median and were mostly too high, most of all in the magnets Fe and FeSn, at 1.7 and 2.6 times the measured."}, "notes": ["BoltzTraP2 interpolated the bands from 16368 irreducible k-points. The sums over the Fermi surface are at 300 K, without spin–orbit coupling, averaged over magnetic domains. The plasma frequency is Drude's, unscreened. All electrons are taken to have one mean free path λ, which isn't calculated. Correlations that make electrons heavier are left out.", "These are the figures of the magnetic order that is given, and can change much with that order.", "Where Ce's 4f states lie at the Fermi level, their correlation can make the real velocity and plasma frequency far lower.", "The remaining notes are on the crystal's structure and ground state.", "r²SCAN leaves the 4f electron of trivalent Ce at the Fermi level, which can make an insulator a metal. A partly filled 4f shell has several states in r²SCAN, and a calculation can end in one that is up to 0.1 eV per atom above the lowest.", "r²SCAN can give a metal moments that are too large, or that the real one lacks, and can choose the wrong order."], "caution": "The crystal's structure or ground state is in some doubt; see the notes after the results.", "values": {"plasma_frequency_eV": 2.72, "rms_fermi_velocity_1e5_m_per_s": 4.17, "resistivity_times_mean_free_path_1e-16_ohm_m2": 31.7, "lowest_plasma_frequency_eV": 2.2, "highest_plasma_frequency_eV": 2.94, "resistivity_times_mean_free_path_along_best_axis_1e-16_ohm_m2": 27.5, "resistivity_times_mean_free_path_along_worst_axis_1e-16_ohm_m2": 45.6}, "structure": {"cell": {"a": 4.238, "c": 8.006}, "sites": [["Ce", "1a", 0, 0, 0], ["Ir", "1b", 0, 0, 0.5], ["Al", "4i", 0, 0.5, 0.3326], ["Si", "2h", 0.5, 0.5, 0.1428]], "relaxed_in": "r²SCAN", "starting_structure": "a calculated one from the Materials Project"}, "ground_state": {"method": "r²SCAN", "program": "dft", "energy_above_hull_meV_per_atom": 0, "magnetic_order": "antiferromagnetic", "kind_of_order_is_decided_in_this_method": false}, "notes_on_the_results": {"notes": ["The plasma frequency is 2.94 eV in the ab plane and 2.20 along c, with a root mean square of 2.72.", "The resistivity times λ is 27.5 × 10⁻¹⁶ Ω m² in the ab plane and 45.6 along c, with a harmonic mean of 31.7.", "The remaining notes are on the crystal's structure and ground state.", "The magnetic order is undecided, since the lowest states are too close to rank with confidence.", "In its magnetic order, a distortion strains the crystal by up to 0.4%, which is averaged out in the structure that is given."]}, "run_times": {"this_property": ["r²SCAN single point with band energies, 49 runs (16 atoms, 288 k-points, spin-polarised): from 31 s (bands at 60 k-points) to 1.9 min (bands at 654 k-points) on 16 vCPUs (AMD EPYC), summing to 65 min.", "BoltzTraP2, band interpolation and Boltzmann transport, 5 runs (16 atoms, 16 bands): from 4 s (60 irreducible k-points) to 30 s (2,176 irreducible k-points) on 4 vCPUs (Intel Xeon), summing to 55 s.", "BoltzTraP2, band interpolation and Boltzmann transport, 2 runs (16 atoms, 16 bands): 2.4 min (5,940 irreducible k-points) and 19 min (16,368 irreducible k-points) on 32 vCPUs.", "Together these used 29 vCPU-hours."]}}